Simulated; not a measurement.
{"formula": "Hf3V2Ge3", "space_group": "P6_3/mcm", "property": "plasma frequency and Fermi velocity", "method": {"name": "r²SCAN", "program": "The DFT code and BoltzTraP2 26.3.1", "known_error": "In our tests on 28 metals, its plasma frequencies missed the measured ones by 13% in the median and were mostly too high, most of all in the magnets Fe and FeSn, at 1.7 and 2.6 times the measured."}, "notes": ["BoltzTraP2 interpolated the bands from 717 irreducible k-points. The sums over the Fermi surface are at 300 K, without spin–orbit coupling. The plasma frequency is Drude's, unscreened. All electrons are taken to have one mean free path λ, which isn't calculated. Correlations that make electrons heavier are left out.", "These are the figures of the magnetic order that is given, and can change much with that order."], "caution": "The crystal's structure or ground state is in some doubt; see the notes after the results.", "values": {"plasma_frequency_eV": 2.23, "rms_fermi_velocity_1e5_m_per_s": 2.84, "resistivity_times_mean_free_path_1e-16_ohm_m2": 32.0, "lowest_plasma_frequency_eV": 1.63, "highest_plasma_frequency_eV": 3.1, "resistivity_times_mean_free_path_along_best_axis_1e-16_ohm_m2": 19.0, "resistivity_times_mean_free_path_along_worst_axis_1e-16_ohm_m2": 48.4}, "structure": {"cell": {"a": 7.718, "c": 5.236}, "sites": [["Hf", "6g", 0.2504, 0, 0.25], ["V", "4d", "1/3", "2/3", 0], ["Ge", "6g", 0.6034, 0, 0.25]], "relaxed_in": "r²SCAN", "starting_structure": "a calculated one from the Alexandria database"}, "ground_state": {"method": "r²SCAN", "program": "dft", "energy_above_hull_meV_per_atom": 6, "magnetic_order": "antiferromagnetic"}, "notes_on_the_results": {"notes": ["The plasma frequency is 1.63 eV in the ab plane and 3.10 along c, with a root mean square of 2.23. On their own k-mesh, these sums have 0.40 states per eV and atom at the Fermi level.", "The resistivity times λ is 48.4 × 10⁻¹⁶ Ω m² in the ab plane and 19.0 along c, with a harmonic mean of 32.0.", "The remaining notes are on the crystal's structure and ground state.", "Only some starts reach its moments, and DFT often gives such a metal moments that the real one lacks, so this one's may not be real."]}, "run_times": {"this_property": ["r²SCAN single point with band energies, 8 runs (16 atoms, 490 k-points, spin-polarised): from 35 s (bands at 47 k-points) to 2.7 min (bands at 320 k-points) on 16 vCPUs, summing to 11 min.", "BoltzTraP2, band interpolation and Boltzmann transport, 4 runs (16 atoms): from 3 s (12 bands, 47 irreducible k-points) to 6 s (12 bands, 717 irreducible k-points) on 4 vCPUs (AMD EPYC), summing to 17 s.", "Together these used 3.0 vCPU-hours."]}}